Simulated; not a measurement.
{"formula": "Sc2Sb", "space_group": "P4/nmm", "property": "surface energy and work function", "of": {"face": "(0 0 1)", "termination": "Sc, with Sb at 0.51 Å beneath it as cut"}, "method": {"name": "r²SCAN on a slab", "program": "dft", "known_error": "In our r²SCAN tests on four faces of Fe and Ni, work functions were 0.25 to 1.0 eV too low, and Fe's mean surface energy matched measurement; other magnets' are untested."}, "notes": ["The slab was started in the crystal's magnetic order, and no other was tried at the face.", "The surface stress is rough: in our test on one face of a metal, it went from 0.8 to 1.9 N/m with the mesh and the thickness.", "The moments are sizes, for each element's outermost atoms, however deep those lie. Each is within a sphere whose radius is about 0.4 of its atom's shortest bond, so a change in that bond at the face changes the value by that alone.", "The cut breaks 11.2 Sc–Sb (2.94 Å) bonds per nm², for the two new faces together.", "The slab is bare and stoichiometric. A learned potential (PET-OMat) chose its cut and starting positions, from which r²SCAN relaxed it. A reconstruction may have been missed, and no other thickness was tried.", "The values leave out spin–orbit coupling.", "The remaining notes are on the crystal's structure and ground state.", "r²SCAN can give a metal moments that are too large, or that the real one lacks, and can choose the wrong order."], "caution": "The crystal's structure or ground state is in some doubt; see the notes after the results.", "structure": {"origin_choice": 2, "cell": {"a": 4.219, "c": 7.834}, "sites": [["Sc", "2a", 0.75, 0.25, 0], ["Sc", "2c", 0.25, 0.25, 0.3446], ["Sb", "2c", 0.25, 0.25, 0.7199]], "relaxed_in": "r²SCAN", "starting_structure": "a measured one from the Crystallography Open Database", "slab": {"atoms": 12, "thickness_A": 15.7, "surface_cell": {"a": 4.22, "b": 4.22, "gamma": 90.0}}}, "values": {"surface_energy_J_per_m2": 0.84, "work_function_eV": 2.9, "tensile_surface_stress_averaged_over_directions_N_per_m": 0.3, "outer_atoms_move_out_from_slab_middle_A": {"Sc": -0.18}, "moment_within_spheres_of_topmost_atoms_μB": {"Sc": 0.2}, "their_moment_within_spheres_in_the_crystal_μB": {"Sc": 0.02}}, "ground_state": {"method": "r²SCAN", "program": "dft", "energy_above_hull_meV_per_atom": 0, "magnetic_order": "ferromagnetic", "kind_of_order_is_decided_in_this_method": false}, "notes_on_the_results": {"notes": ["The remaining notes are on the crystal's structure and ground state.", "The magnetic order is undecided, since the lowest states are too close to rank with confidence."]}, "run_times": {"this_property": ["The learned potential PET-OMat, first guess at the structure, which DFT may not use (6 atoms): 7 s on 4 vCPUs (Intel Xeon).", "The learned potential PET-OMat, screening and relaxations of candidate slabs, 3 runs (at most 96 atoms): from 25 s (1 face) to 81 s (13 faces) on 16 vCPUs, summing to 2.4 min.", "r²SCAN relaxation in a fixed cell, 4 runs (spin-polarised, cell with vacuum): from 21 s (12 atoms, 81 k-points, 4 steps) to 2.7 min (24 atoms, 35 k-points, 5 steps) on 16 vCPUs, summing to 6.2 min.", "r²SCAN single point, 8 runs (spin-polarised): from 18 s (6 atoms, 1,521 k-points) to 3.7 min (24 atoms, 70 k-points, cell with vacuum) on 16 vCPUs, summing to 12 min.", "Together these used 5.5 vCPU-hours.", "These runs were for 4 cuts of its faces together."]}}